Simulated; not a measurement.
{"formula": "Zr2ON2", "space_group": "P1", "property": "effective masses", "method": {"name": "r²SCAN without spin–orbit coupling or phonons, as the bare bands' conductivity masses, averaged over each edge's carriers at 300 K", "program": "The DFT code and BoltzTraP2 26.3.1", "known_error": "In our tests against HSE06 with spin–orbit coupling, r²SCAN's mean masses were 8% off for the electrons of 12 semiconductors and 13% off for the holes of nine, which were mostly too light."}, "notes": ["A carrier's mass is the harmonic mean over directions.", "The distance to the next band is the least at one k-point, among the states within 0.1 eV of the edge.", "Coordinates of k are in the reciprocal axes of the conventional cell.", "The remaining notes are on the crystal's structure and ground state.", "The gap in r²SCAN is typically 20 to 30% too narrow, by our tests."], "values": {"electron_mass_mₑ": 0.74, "electron_masses_by_direction_mₑ": {"at 6° from [011]": 0.67, "at 2° from [110]": 0.75, "at 6° from [101]": 0.82}, "electron_density_of_states_mass_mₑ": 0.74, "effective_density_of_conduction_states_at_300_K_per_cm3": 1.6e+19, "conduction_bottom_at": "Γ", "distance_to_the_next_conduction_band_eV": 0.63, "hole_mass_mₑ": 2.5, "hole_masses_by_direction_mₑ": {"at 12° from the normal to the ab plane": 2.0, "at 13° from [1−10]": 2.5, "at 16° from [110]": 3.6}, "hole_density_of_states_mass_mₑ": 4.7, "effective_density_of_valence_states_at_300_K_per_cm3": 2.5e+20, "valence_top_at": "zone-boundary point k = (0.5, −0.5, 0.5)", "distance_to_the_next_valence_band_eV": 0.01}, "structure": {"cell": {"a": 8.762, "b": 8.778, "c": 8.803, "alpha": 109.57, "beta": 109.33, "gamma": 109.35}, "sites": [["Zr", "1a", 0, 0, 0], ["Zr", "1a", 0.0008, 0.4909, 0.4975], ["Zr", "1a", 0.0343, 0.7042, 0.246], ["Zr", "1a", 0.2158, 0.1814, 0.4654], ["Zr", "1a", 0.2426, 0.4533, 0.2082], ["Zr", "1a", 0.2614, 0.9633, 0.7174], ["Zr", "1a", 0.2931, 0.7507, 0.9748], ["Zr", "1a", 0.4719, 0.2232, 0.1897], ["Zr", "1a", 0.4891, 0.9302, 0.429], ["Zr", "1a", 0.5029, 0.4303, 0.9378], ["Zr", "1a", 0.5298, 0.7067, 0.7553], ["Zr", "1a", 0.7147, 0.6716, 0.4691], ["Zr", "1a", 0.7391, 0.4628, 0.715], ["Zr", "1a", 0.7434, 0.967, 0.2202], ["Zr", "1a", 0.7817, 0.2553, 0.9661], ["Zr", "1a", 0.9566, 0.2133, 0.684], ["O", "1a", 0.024, 0.495, 0.7665], ["O", "1a", 0.2011, 0.9498, 0.942], ["O", "1a", 0.2127, 0.1983, 0.7309], ["O", "1a", 0.4807, 0.708, 0.4915], ["O", "1a", 0.7447, 0.0012, 0.9894], ["O", "1a", 0.7614, 0.9263, 0.4537], ["O", "1a", 0.9709, 0.9159, 0.2025], ["O", "1a", 0.9745, 0.7437, 0.4821], ["N", "1a", 0.0096, 0.4548, 0.2529], ["N", "1a", 0.0227, 0.2201, 0.943], ["N", "1a", 0.2338, 0.6873, 0.1685], ["N", "1a", 0.2579, 0.2303, 0.2595], ["N", "1a", 0.2801, 0.7243, 0.7032], ["N", "1a", 0.2886, 0.9731, 0.4889], ["N", "1a", 0.4728, 0.4293, 0.6722], ["N", "1a", 0.4909, 0.4796, 0.1886], ["N", "1a", 0.5141, 0.6964, 0.9923], ["N", "1a", 0.518, 0.184, 0.9517], ["N", "1a", 0.5219, 0.0071, 0.2296], ["N", "1a", 0.7066, 0.1903, 0.6814], ["N", "1a", 0.7216, 0.4217, 0.4476], ["N", "1a", 0.7815, 0.5101, 0.9895], ["N", "1a", 0.7928, 0.7381, 0.7522], ["N", "1a", 0.9874, 0.2324, 0.4492]], "relaxed_in": "r²SCAN", "starting_structure": "a calculated one from the Materials Project"}, "ground_state": {"method": "r²SCAN", "program": "dft", "energy_above_hull_meV_per_atom": 0, "magnetic_order": "none"}, "run_times": {"this_property": ["r²SCAN single point with band energies, 5 runs (40 atoms, 3×3×3 k-mesh): from 23 s (bands at 63 k-points) to 2.2 min (bands at 320 k-points) on 16 vCPUs (AMD EPYC), summing to 7.6 min.", "BoltzTraP2, band interpolation and Boltzmann transport (40 atoms, 8 bands, 589 irreducible k-points): 6 s on 4 vCPUs (Intel Xeon).", "Together these used 2.0 vCPU-hours."]}}